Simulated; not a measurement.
{"formula": "C10H7O5W", "space_group": "P-1", "property": "orbital make-up of the electronic states", "method": {"name": "r²SCAN+rVV10, with Löwdin's projections of the states", "program": "our DFT code", "known_error": "In our tests on 61 crystals, our DFT code and VASP agreed within 0.05 eV on a centre and 1 point on a share nine times in ten, but another choice of orbitals often changes a share by 10 to 60% of itself, and typically moves a centre by 0.1 eV, or by 0.3 for an early metal's d and 0.7 for a metal's p."}, "notes": ["Our DFT code projects the states on free atoms' orbitals, made orthogonal by Löwdin's method, and our own script averages over energy, so counts and shares are approximate.", "A shell's centre is the mean energy of the middle 80% of its filled states, over all its element's atoms, and its marks are the means around their 10% and 90% points. Its count includes its share of the bonds, so a formally empty shell has one too.", "What a shell has below the lowest energy that is counted, as in the 2s bands of N, O and F, is left out, so its count can be short.", "Energies are from the valence-band top, and states are counted down to −12 eV. A shell may have gaps between its marks, so its centre is a mean and needn't be a level. Weight in a distant band can pull a mark far out, and the centre too.", "The shares of the highest filled and the lowest empty state are means over any states that are degenerate with them. Those within 0.3 eV can differ, since a flatter band nearby can outweigh that state.", "The rest of the states lies in shells that aren't named, such as most elements' outer s, or in no orbital, as between the atoms. Most metals' empty p shells aren't projected on, so their neighbours' counts and shares take in part of that weight.", "These states are calculated without spin–orbit coupling, which would split W 5d.", "The remaining notes are on the crystal's structure and ground state.", "In a crystal of molecules, the gap in r²SCAN+rVV10 was typically 35 to 45% narrower than by G₀W₀ in our tests."], "structure": {"cell": {"a": 8.096, "b": 8.301, "c": 8.557, "alpha": 60.67, "beta": 71.16, "gamma": 78.7}, "sites": [["W", "2i", 0.0557, 0.086, 0.278], ["H", "2i", 0.1314, 0.7185, 0.2533], ["H", "2i", 0.1482, 0.037, 0.9314], ["H", "2i", 0.3178, 0.7565, 0.4403], ["H", "2i", 0.4027, 0.455, 0.3862], ["H", "2i", 0.3665, 0.3991, 0.2228], ["H", "2i", 0.4481, 0.0954, 0.2402], ["H", "2i", 0.431, 0.6674, 0.7152], ["C", "2i", 0.0332, 0.2822, 0.3523], ["C", "2i", 0.0732, 0.72, 0.8915], ["C", "2i", 0.1792, 0.0103, 0.6218], ["C", "2i", 0.198, 0.8406, 0.2088], ["C", "2i", 0.2041, 0.0075, 0.0418], ["C", "2i", 0.297, 0.8613, 0.3079], ["C", "2i", 0.3079, 0.1324, 0.0371], ["C", "2i", 0.3552, 0.315, 0.8764], ["C", "2i", 0.3647, 0.0406, 0.2033], ["C", "2i", 0.4623, 0.4372, 0.2614], ["O", "2i", 0.0266, 0.402, 0.3865], ["O", "2i", 0.1522, 0.6095, 0.9913], ["O", "2i", 0.2974, 0.3838, 0.7418], ["O", "2i", 0.3161, 0.0655, 0.5794], ["O", "2i", 0.474, 0.3907, 0.8955]], "relaxed_in": "r²SCAN+rVV10", "starting_structure": "a measured one from the Crystallography Open Database"}, "values": {"filled_shells": {"W 5d": {"electrons_per_atom": 4.8, "centre_eV": -2.4, "lower_mark_eV": -7.3, "upper_mark_eV": -0.1}, "H 1s": {"electrons_per_atom": 0.7, "centre_eV": -6.29, "lower_mark_eV": -9.7, "upper_mark_eV": -3.5}, "C 2p": {"electrons_per_atom": 2.5, "centre_eV": -5.57, "lower_mark_eV": -9.2, "upper_mark_eV": -2.0}, "O 2p": {"electrons_per_atom": 4.4, "centre_eV": -5.27, "lower_mark_eV": -8.4, "upper_mark_eV": -1.5}}, "shares_within_0.3_eV_of_the_valence_band_top_percent": {"W 5d": 54, "O 2p": 22, "C 2p": 21, "the rest": 3}, "shares_within_0.3_eV_of_the_conduction_band_bottom_percent": {"C 2p": 46, "W 5d": 27, "O 2p": 20, "the rest": 6}, "shares_of_the_highest_filled_state_percent": {"W 5d": 62, "O 2p": 18, "C 2p": 17, "the rest": 2}, "shares_of_the_lowest_empty_state_percent": {"C 2p": 45, "W 5d": 28, "O 2p": 21, "the rest": 6}}, "ground_state": {"method": "r²SCAN+rVV10", "program": "our DFT code", "energy_above_hull_meV_per_atom": 356, "magnetic_order": "none"}, "notes_on_the_results": {"notes": ["The remaining notes are on the crystal's structure and ground state.", "Its volume ends 6% smaller than in the measured structure from which it began. The calculation leaves out thermal and zero-point expansion."]}, "run_times": {"this_property": ["Our DFT code, r²SCAN+rVV10 single point with density of states (46 atoms, 4×4×4 k-mesh, 8×8×8 k-mesh for the density of states): 2.3 min on 16 vCPUs (AMD EPYC)."]}}